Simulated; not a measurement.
{"formula": "Cr3C2", "space_group": "Pnma", "property": "plasma frequency and Fermi velocity", "method": {"name": "r²SCAN", "program": "The DFT code and BoltzTraP2 26.3.1", "known_error": "In our tests on 28 metals, its plasma frequencies missed the measured ones by 13% in the median and were mostly too high, most of all in the magnets Fe and FeSn, at 1.7 and 2.6 times the measured."}, "notes": ["BoltzTraP2 interpolated the bands from 528 irreducible k-points. The sums over the Fermi surface are at 300 K, without spin–orbit coupling. The plasma frequency is Drude's, unscreened. All electrons are taken to have one mean free path λ, which isn't calculated. Correlations that make electrons heavier are left out.", "These are the figures of the magnetic order that is given, and can change much with that order.", "The remaining notes are on the crystal's structure and ground state.", "r²SCAN can give a metal moments that are too large, or that the real one lacks, and can choose the wrong order."], "caution": "The crystal's structure or ground state is in some doubt; see the notes after the results.", "values": {"plasma_frequency_eV": 2.45, "rms_fermi_velocity_1e5_m_per_s": 2.08, "resistivity_times_mean_free_path_1e-16_ohm_m2": 18.2, "lowest_plasma_frequency_eV": 1.25, "highest_plasma_frequency_eV": 3.5, "resistivity_times_mean_free_path_along_best_axis_1e-16_ohm_m2": 9.23, "resistivity_times_mean_free_path_along_worst_axis_1e-16_ohm_m2": 60.1}, "structure": {"cell": {"a": 5.543, "b": 2.795, "c": 11.504}, "sites": [["Cr", "4c", 0.0233, 0.25, 0.0971], ["Cr", "4c", 0.181, 0.25, 0.7269], ["Cr", "4c", 0.3674, 0.25, 0.9303], ["C", "4c", 0.0982, 0.25, 0.294], ["C", "4c", 0.2338, 0.25, 0.5461]], "relaxed_in": "r²SCAN", "starting_structure": "a measured one from the Crystallography Open Database"}, "ground_state": {"method": "r²SCAN", "program": "dft", "energy_above_hull_meV_per_atom": 0, "magnetic_order": "antiferromagnetic"}, "notes_on_the_results": {"notes": ["The plasma frequency is 3.50 eV along b, 2.05 along a and 1.25 along c, with a root mean square of 2.45.", "The resistivity times λ is 9.23 × 10⁻¹⁶ Ω m² along b, 24.9 along a and 60.1 along c, with a harmonic mean of 18.2.", "The remaining notes are on the crystal's structure and ground state.", "Learned potentials relaxed some other structures of this formula and put them higher, and DFT didn't calculate them, so one may still be lower."]}, "run_times": {"this_property": ["r²SCAN single point with band energies, 6 runs (20 atoms, 504 k-points, spin-polarised): from 3.4 min (bands at 84 k-points) to 5.3 min (bands at 320 k-points) on 16 vCPUs (AMD EPYC), summing to 26 min.", "BoltzTraP2, band interpolation and Boltzmann transport, 3 runs (20 atoms): from 5 s (22 bands, 84 irreducible k-points) to 7 s (24 bands, 528 irreducible k-points) on 4 vCPUs (AMD EPYC), summing to 18 s.", "Together these used 7.1 vCPU-hours."]}}